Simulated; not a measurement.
{"formula": "RbLiCrO4", "space_group": "P31c", "property": "effective masses", "method": {"name": "r²SCAN without spin–orbit coupling or phonons, as the bare bands' conductivity masses, averaged over each edge's carriers at 300 K", "program": "The DFT code and BoltzTraP2 26.3.1"}, "notes": ["A carrier's mass is the harmonic mean over directions.", "The distance to the next band is the least at one k-point, among the states within 0.1 eV of the edge.", "The remaining notes are on the crystal's structure and ground state.", "In a chromate or an alkali metal's vanadate, the gap in r²SCAN can be too wide, as four were by 15 to 23% in our tests."], "caution": "Some of these results are doubtful; see the notes after them.", "structure": {"cell": {"a": 5.365, "c": 9.187}, "sites": [["Rb", "2a", 0, 0, 0], ["Li", "2b", "1/3", "2/3", 0.1849], ["Cr", "2b", "1/3", "2/3", 0.7966], ["O", "2b", "1/3", "2/3", 0.9753], ["O", "6c", 0.0371, 0.3841, 0.7397]], "relaxed_in": "r²SCAN", "starting_structure": "a calculated one from the Materials Project"}, "values": {"electron_mass_mₑ": 11, "electron_masses_by_direction_mₑ": {"in the ab plane": 48, "along c": 4.5}, "electron_density_of_states_mass_mₑ": 19, "effective_density_of_conduction_states_at_300_K_per_cm3": 2e+21, "conduction_bottom_at": "M", "distance_to_the_next_conduction_band_eV": 0.0, "hole_mass_mₑ": 4.3, "hole_masses_by_direction_mₑ": {"in the ab plane": 8.1, "along c": 2.2}, "hole_density_of_states_mass_mₑ": 7.6, "effective_density_of_valence_states_at_300_K_per_cm3": 5.2e+20, "valence_top_at": "Γ", "distance_to_the_next_valence_band_eV": 0.0}, "ground_state": {"method": "r²SCAN", "program": "dft", "energy_above_hull_meV_per_atom": 0, "magnetic_order": "none"}, "notes_on_the_results": {"notes": ["Two bands meet at the valence top."], "on_the_method": {"known_error": "We have no test on bands as narrow as its electrons' and holes', whose masses depend strongly on the functional, and whose real carriers often hop as small polarons."}}, "run_times": {"this_property": ["r²SCAN single point with band energies (14 atoms, 48 k-points, bands at 40 k-points): 13 s on 4 vCPUs (AMD EPYC).", "r²SCAN single point with band energies, 4 runs (14 atoms, 48 k-points): from 12 s (bands at 97 k-points) to 23 s (bands at 320 k-points) on 16 vCPUs (AMD EPYC), summing to 70 s.", "BoltzTraP2, band interpolation and Boltzmann transport (14 atoms, 10 bands, 336 irreducible k-points): 10 s on 4 vCPUs (AMD EPYC).", "Together these used 20 vCPU-minutes."]}}